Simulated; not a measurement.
{"formula": "Ba3Au2In4", "space_group": "C2/m", "property": "plasma frequency and Fermi velocity", "method": {"name": "r²SCAN", "program": "The DFT code and BoltzTraP2 26.3.1", "known_error": "In our tests on 28 metals, its plasma frequencies missed the measured ones by 13% in the median and were mostly too high, most of all in the magnets Fe and FeSn, at 1.7 and 2.6 times the measured."}, "notes": ["BoltzTraP2 interpolated the bands from 1602 irreducible k-points. The sums over the Fermi surface are at 300 K, without spin–orbit coupling. The plasma frequency is Drude's, unscreened. All electrons are taken to have one mean free path λ, which isn't calculated. Correlations that make electrons heavier are left out."], "values": {"plasma_frequency_eV": 2.62, "rms_fermi_velocity_1e5_m_per_s": 3.46, "resistivity_times_mean_free_path_1e-16_ohm_m2": 28.5, "lowest_plasma_frequency_eV": 1.99, "highest_plasma_frequency_eV": 3.4, "resistivity_times_mean_free_path_along_best_axis_1e-16_ohm_m2": 17.8, "resistivity_times_mean_free_path_along_worst_axis_1e-16_ohm_m2": 44.7}, "structure": {"cell": {"a": 12.435, "b": 4.909, "c": 9.842, "beta": 111.12}, "sites": [["Ba", "2a", 0, 0, 0], ["Ba", "4i", 0.3137, 0, 0.3625], ["Au", "4i", 0.4017, 0, 0.7329], ["In", "4i", 0.0122, 0, 0.3509], ["In", "4i", 0.2525, 0, 0.9129]], "relaxed_in": "r²SCAN", "starting_structure": "a calculated one from the Alexandria database"}, "ground_state": {"method": "r²SCAN", "program": "dft", "energy_above_hull_meV_per_atom": 36, "magnetic_order": "none"}, "notes_on_the_results": {"notes": ["The plasma frequency is 3.40 eV along b, 2.26 at 3° from c and 1.99 at 3° from the normal to the bc plane, with a root mean square of 2.62. On their own k-mesh, these sums have 0.68 states per eV and atom at the Fermi level.", "The resistivity times λ is 17.8 × 10⁻¹⁶ Ω m² along b, 37.0 at 3° from the normal to the ab plane and 44.7 at 3° from a, with a harmonic mean of 28.5."]}, "run_times": {"this_property": ["r²SCAN single point with band energies, 7 runs (9 atoms, 180 k-points): from 14 s (bands at 82 k-points) to 67 s (bands at 1,602 k-points) on 16 vCPUs, summing to 3.6 min.", "BoltzTraP2, band interpolation and Boltzmann transport, 4 runs (9 atoms, 6 bands): from 2 s (209 irreducible k-points) to 11 s (1,602 irreducible k-points) on 4 vCPUs (AMD EPYC), summing to 20 s.", "Together these used 58 vCPU-minutes."]}}